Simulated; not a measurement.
{"formula": "Na3BP2", "space_group": "P2_1/c", "property": "point defect", "of": {"defect": "Na vacancy", "site": ["Na", "4e", 0.2226, 0.0258, 0.3898]}, "method": {"name": "r²SCAN supercell at one k-point, searched from several starting structures in PBEsol, corrected for its size, and set against HSE06's band edges", "program": "VASP 6.6.1, with our DFT code for the band edges and the permittivity, and pydefect 0.10.1 for the correction", "known_error": "This sort of defect wasn't checked systematically, but donors' levels deeper than 0.1 eV were 0.4 eV from measured ones on average, and anion vacancies' 0.6 eV, and localised holes were up to 0.8 eV too deep; formation energies were 0.5 eV off for Schottky and Frenkel pairs, nearly all in halides, and a like calculation of neutral oxygen vacancies was 0.8 eV off."}, "notes": ["The remaining notes are on the crystal's structure and ground state.", "The gap in r²SCAN is typically 20 to 30% too narrow, by our tests."], "caution": "Some of these results are doubtful; see the notes after them.", "values": {"host_band_gap_eV": 2.61, "stable_charges": [0, -1], "further_charges_may_be_stable": true, "transition_levels": [{"charges": "0/-1", "above_valence_band_eV": 0.49, "below_conduction_band_eV": 2.12, "kind": "hole localised at the defect"}], "formation_energy_with_fermi_level_at_valence_band_top_eV": {"0": 1.77, "-1": 2.26}, "formation_energy_with_fermi_level_in_mid_gap_eV": 0.95, "growth_for_these_energies": {"favours_the_defect": "most", "chemical_potentials_from_elements_at_0_K_eV": {"Na": -0.41}, "in_equilibrium_with": ["the phases into which the crystal would decompose, in its place", "solid Na₃P from the Materials Project", "solid Na₅P₄ (structure by analogy)"]}, "opposite_growth": {"chemical_potentials_from_elements_at_0_K_eV": {"Na": -0.39}, "in_equilibrium_with": ["the phases into which the crystal would decompose, in its place", "solid BP from the Materials Project", "solid Na₃P from the Materials Project", "solid B₆P from the Materials Project"], "adds_to_formation_energy_eV": 0.02}, "unpaired_electrons": {"0": 1, "-1": 0}, "capture_of_a_carrier": {"charge_before": 0, "captures": "electron", "zero_phonon_line_eV": 2.12, "relaxation_energy_eV": 0.4, "mean_phonon_energy_meV": 33, "huang_rhys_factor": 12.1, "classical_barrier_to_nonradiative_capture_eV": 1.83, "emission_peak_if_radiative_eV": 1.72, "emission_width_at_300_K_eV": 0.36}}, "structure": {"cell": {"a": 6.97, "b": 9.227, "c": 9.112, "beta": 110.91}, "sites": [["Na", "4e", 0.2226, 0.0258, 0.3898], ["Na", "4e", 0.2417, 0.0676, 0.9761], ["Na", "4e", 0.2628, 0.7144, 0.1823], ["B", "4e", 0.226, 0.1715, 0.6821], ["P", "4e", 0.002, 0.7241, 0.3644], ["P", "4e", 0.4475, 0.0605, 0.732]], "relaxed_in": "r²SCAN", "starting_structure": "a measured one from the Crystallography Open Database"}, "ground_state": {"method": "r²SCAN", "program": "our DFT code", "energy_above_hull_meV_per_atom": 6, "magnetic_order": "none"}, "notes_on_the_results": {"notes": ["Charges from +1 to −1 were calculated, in a supercell of 72 atoms whose images lie 11.6 Å apart. There, at one mean-value k-point, away from Γ, VASP relaxed ten defect structures with PBEsol, and then, with r²SCAN, the best at each charge that the defect held. A relaxation stops, often at its first step in the second functional, once it is predicted to gain under 4 meV more in the first or 8 meV in the second, and that gain is counted. One that runs out of steps may have up to 50 meV left. The size correction (after Kumagai and Oba) uses a static permittivity of 7.0 to 12.3 by axis. Of three sites it is on the one that is lowest at a charge of −1, by 0.05 and 0.14 eV in PBEsol. Its other charges were started only there, and on another site its levels may differ.", "Aligned by the mean electrostatic potential, HSE06's valence-band top lies 0.24 eV below r²SCAN's, and its conduction-band bottom 0.06 eV above r²SCAN's, whose gap is 2.31 eV with the supercell's settings. Unless it is said below, a deep level stays put while those edges move, so its depth changes by that edge's shift.", "At the level (0/−1) the hole is localised on and around one P (one with 1 B and 6 Na neighbours). Its energy is taken from the orbital that it empties, in the distorted cell with that orbital filled, since r²SCAN would spread it out, and moves with the valence-band top from r²SCAN to HSE06. It isn't known whether the defect can turn positive, since no starting structure put a second hole into the first one's distortion.", "At a charge of −1, its 4 nearest P (at first 2.93 to 3.15 Å away) move about 0.2 Å outwards, its 3 nearest B (at first 2.98 to 3.47 Å away) move about 0.1 Å outwards, and its 2 nearest Na (at first 3.40 to 3.51 Å away) move about 0.2 Å inwards. At a charge of 0 the defect has the localised hole. 44% of its orbital is on one P, with 32% on another P nearby. The first P's bond to B, of 1.76 Å, hardly changes, and its 6 bonds to Na, of 2.82 to 3.39 Å, lengthen by between 0.07 and 0.34 Å.", "These energies put the crystal 6 meV per atom above its competing phases of other formulas, which is within the functional's error, so it is taken as level with them, which narrows the chemical potentials' range or fixes them.", "At a charge of 0 the defect can capture an electron from the conduction-band bottom, which frees 2.12 eV. The atoms then move, by 2.8 amu^½ Å in mass-weighted distance, and give 0.40 eV to phonons, so the emission peaks at 1.72 eV. Of that relaxation, 0.19 eV is the correction for the cell's size, mostly for the ions' polarisation beyond it. The motion and its forces are only those within the cell. By the forces that set off that motion, the phonons' mean energy is 33 meV, and so the Huang–Rhys factor is 12. That makes the band 0.27 eV wide at half its height in the cold, and 0.36 eV at 300 K. The two states' parabolas cross 1.8 eV up, which is the classical barrier to capture without light. Any error in HSE06's gap passes into these energies. Stiff modes rule the phonons' mean energy, so the Huang–Rhys factor is a lower bound. The electron is taken from its band's edge, though by this method it first traps itself in this crystal, by perhaps 0.22 eV, which would lower the zero-phonon line by as much. In our tests in GaN, this method's emission peaks were 0.15 to 0.9 eV too low.", "With the Fermi level less than 0.35 eV below the conduction-band bottom its energy is below zero, so it would form until it had pushed the Fermi level back.", "HSE06 often makes so wide a gap too narrow, by a few tenths of an eV or, in the widest, by over 2 eV, so levels may lie further from one edge or both than is given, and one just inside the true gap may be missed. The edges' error also passes into the formation energies of charged states, and of those with a shallow or localised carrier.", "The remaining notes are on the crystal's structure and ground state.", "An estimate puts this formula's other structure higher. It rests on a stored DFT result in our DFT code's r²SCAN+rVV10, shifted by a fit to the scale of our DFT code's r²SCAN. Only the shift depends on a structure that a learned potential relaxed."]}, "run_times": {"this_property": ["Our DFT code, r²SCAN single point (24 atoms, 20 k-points): 23 s on 4 vCPUs (AMD EPYC 7R43).", "Our DFT code, HSE06 single point with band energies (24 atoms, 20 k-points, bands at 4 k-points): 3.0 min on 32 vCPUs (Intel Xeon).", "Our DFT code, r²SCAN single point with band energies (24 atoms, 40 k-points, bands at 4 k-points): 9 s on 16 vCPUs (AMD EPYC).", "Our DFT code, r²SCAN DFPT Γ-point phonons, permittivity and Born charges with their ground state (24 atoms, 24 k-points, further k-points of its own for the field's response): 60 s on 16 vCPUs (AMD EPYC).", "pydefect, finite-size charge corrections, 17 runs: 2 to 5 s each on 4 vCPUs (AMD EPYC), summing to 43 s.", "Its runs, timed or not, include those on the perfect crystal, and any on an element, but not those behind its hull of competing phases."]}}